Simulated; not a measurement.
{"series": "Guests in place of Si at 0.6 and 3.5 Å in δ-Ni₂Si(100)", "what_changes": "the guest", "about": "These values are gathered from the members' own records, and the series may have further members that aren't given here. A pair of members is compared in the methods that have both. The methods disagree on it if two put it in opposite orders, each by more than any stated margin, and it's otherwise too close to tell if one is within that margin. Signs are counted likewise. A percentage is null where the mean size is within the margin. Agreement between methods doesn't show that they're right.", "quantities": [{"quantity": "the formation energy at the inner site, in eV", "methods_and_checks": ["Plane-wave PAW DFT in VASP 6.6.1, with its usual datasets at 450 eV. rev-vdW-DF2 made the structures, from the proposals of the learned potential PET-MAD. RPBE, BEEF-vdW and r²SCAN+rVV10 are single points on those, with all lengths scaled to each one's own lattice. The face is an ideal one, in a small cell with no other defect, and energies are electronic unless they say otherwise. The outer site is that element's outermost, and the inner one the deepest that was calculated on the same sublattice, each with its depth under the face's outermost atoms. B, C, N, O, P, S, the halogens, Ga, As, In and Sb are counted from their hydrides less H2, H from H2, Mn from its free atom, and the rest from their solids. Our check against measurements, mostly quoted ones, had only lone atoms in pure metals, with no halogen and only two on a lattice site. It added the interstitials' zero-point energies. For the deepest H's energy against the enthalpy of solution in the bulk, in 14 cases (H), rev-vdW-DF2 was off by a mean 0.11 eV (24% of their mean size), and by 21% in the changes between them, which met our mark. The first figure is 42% in RPBE, 52% in BEEF-vdW and 23% in r²SCAN+rVV10. For the face's state against the deepest, beside the enthalpy of segregation, in 15 cases (C, S, Si and H), rev-vdW-DF2 was off by a mean 0.29 eV (23% of their mean size), and by 56% in the changes between them, which missed our mark. The first figure is 25% in RPBE, 25% in BEEF-vdW and 30% in r²SCAN+rVV10. Those on a lattice site were off by 0.70 eV (50%) and 0.75 eV (79%), against measurements that we had marked beforehand as weak."], "members": [{"member": "H", "note": "At 0.6 Å the guest lies 1.5 Å off the site, at the side of the vacancy, whose own cost these energies include. At 3.5 Å the guest lies 1.0 Å off the site, at the side of the vacancy, whose own cost these energies include. The clean slab may be a magnet, as its test with spin gave no usable energy.", "rev-vdW-DF2": 2.06, "RPBE": 2.03, "BEEF-vdW": 2.12, "r²SCAN+rVV10": 2.08}, {"member": "B", "note": "The clean slab may be a magnet, as its test with spin gave no usable energy."}, {"member": "C", "note": "The clean slab may be a magnet, as its test with spin gave no usable energy.", "rev-vdW-DF2": 4.17, "RPBE": 4.52, "BEEF-vdW": 4.37, "r²SCAN+rVV10": 4.46}, {"member": "O", "note": "The clean slab may be a magnet, as its test with spin gave no usable energy.", "rev-vdW-DF2": 3.85, "RPBE": 4.24, "BEEF-vdW": 3.98, "r²SCAN+rVV10": 4.0}, {"member": "F", "note": "At 0.6 Å the guest lies 1.6 Å off the site, beside or over the vacancy, rather than in it. The clean slab may be a magnet, as its test with spin gave no usable energy.", "rev-vdW-DF2": 3.94, "RPBE": 4.14, "BEEF-vdW": 3.84, "r²SCAN+rVV10": 4.05}, {"member": "Mg", "note": "The clean slab may be a magnet, as its test with spin gave no usable energy.", "rev-vdW-DF2": 1.38, "RPBE": 1.37, "BEEF-vdW": 1.32, "r²SCAN+rVV10": 1.62}, {"member": "Al", "note": "The clean slab may be a magnet, as its test with spin gave no usable energy.", "BEEF-vdW": 0.08}, {"member": "P", "note": "The clean slab may be a magnet, as its test with spin gave no usable energy.", "rev-vdW-DF2": -0.03}, {"member": "S", "note": "At 0.6 Å the guest lies 0.9 Å off the site, beside or over the vacancy, rather than in it. The clean slab may be a magnet, as its test with spin gave no usable energy.", "rev-vdW-DF2": 1.42, "RPBE": 2.05, "BEEF-vdW": 1.72, "r²SCAN+rVV10": 1.61}, {"member": "Cl", "note": "At 0.6 Å the guest lies 1.3 Å off the site, beside or over the vacancy, rather than in it. The clean slab may be a magnet, as its test with spin gave no usable energy. The state at 3.5 Å isn't the lowest that was found. A structure with one of the film's atoms moved by over 1.5 Å lies 0.04 eV lower, in rev-vdW-DF2 on the structures' mesh, and such structures weren't sought for themselves.", "rev-vdW-DF2": 3.95, "RPBE": 4.52, "BEEF-vdW": 4.22, "r²SCAN+rVV10": 4.29}, {"member": "Sc", "note": "The clean slab may be a magnet, as its test with spin gave no usable energy. The state at 3.1 Å may be a magnet, as its test with spin gave no usable energy. The state at 3.1 Å isn't the lowest that was found. A structure with one of the film's atoms moved by over 1.5 Å lies 0.15 eV lower, in rev-vdW-DF2 on the structures' mesh, and such structures weren't sought for themselves."}, {"member": "Ti", "note": "The clean slab may be a magnet, as its test with spin gave no usable energy.", "rev-vdW-DF2": 0.6}, {"member": "Ni", "note": "The clean slab may be a magnet, as its test with spin gave no usable energy.", "rev-vdW-DF2": 1.79, "RPBE": 1.73, "BEEF-vdW": 1.72, "r²SCAN+rVV10": 1.98}, {"member": "Cu", "note": "The clean slab may be a magnet, as its test with spin gave no usable energy.", "rev-vdW-DF2": 1.69, "RPBE": 1.63, "BEEF-vdW": 1.63, "r²SCAN+rVV10": 1.81}, {"member": "Ga", "note": "The clean slab may be a magnet, as its test with spin gave no usable energy."}, {"member": "Ge", "note": "The clean slab may be a magnet, as its test with spin gave no usable energy.", "r²SCAN+rVV10": 0.8}, {"member": "As", "note": "At 0.6 Å the guest lies 0.8 Å off the site, beside or over the vacancy, rather than in it. The clean slab may be a magnet, as its test with spin gave no usable energy. The state at 3.1 Å may be a magnet, as its test with spin gave no usable energy.", "BEEF-vdW": 0.4}, {"member": "Nb", "note": "The clean slab may be a magnet, as its test with spin gave no usable energy. The state at 3.5 Å isn't the lowest that was found. A structure with one of the film's atoms moved by over 1.5 Å lies 0.47 eV lower, in rev-vdW-DF2 on the structures' mesh, and such structures weren't sought for themselves.", "rev-vdW-DF2": 1.76, "RPBE": 1.77, "BEEF-vdW": 1.85, "r²SCAN+rVV10": 1.98}, {"member": "Mo", "note": "The clean slab may be a magnet, as its test with spin gave no usable energy. The state at 3.5 Å isn't the lowest that was found. A structure with one of the film's atoms moved by over 1.5 Å lies 0.25 eV lower, in rev-vdW-DF2 on the structures' mesh, and such structures weren't sought for themselves.", "rev-vdW-DF2": 2.66, "RPBE": 2.66, "BEEF-vdW": 2.75, "r²SCAN+rVV10": 2.93}, {"member": "Ru", "note": "The clean slab may be a magnet, as its test with spin gave no usable energy. The state at 3.1 Å has a whole plane of the film shifted sideways by 0.3 Å, so its energy may depend on the slab's size. The state at 3.5 Å isn't the lowest that was found. A structure with one of the film's atoms moved by over 1.5 Å lies 0.29 eV lower, in rev-vdW-DF2 on the structures' mesh, and such structures weren't sought for themselves.", "rev-vdW-DF2": 3.15, "RPBE": 3.05, "BEEF-vdW": 3.1, "r²SCAN+rVV10": 3.42}, {"member": "Rh", "note": "The clean slab may be a magnet, as its test with spin gave no usable energy. The state at 3.1 Å has a whole plane of the film shifted sideways by 0.4 Å, so its energy may depend on the slab's size.", "rev-vdW-DF2": 2.5, "RPBE": 2.37, "BEEF-vdW": 2.43, "r²SCAN+rVV10": 2.75}, {"member": "Pd", "note": "The clean slab may be a magnet, as its test with spin gave no usable energy. The state at 3.1 Å has a whole plane of the film shifted sideways by 0.3 Å, so its energy may depend on the slab's size.", "rev-vdW-DF2": 2.18, "RPBE": 2.09, "BEEF-vdW": 2.17, "r²SCAN+rVV10": 2.45}, {"member": "Ag", "note": "The clean slab may be a magnet, as its test with spin gave no usable energy.", "rev-vdW-DF2": 2.74, "RPBE": 2.72, "BEEF-vdW": 2.79, "r²SCAN+rVV10": 3.07}, {"member": "In", "note": "At 0.6 Å the guest lies 0.9 Å off the site, beside or over the vacancy, rather than in it. The clean slab may be a magnet, as its test with spin gave no usable energy. The state at 0.6 Å may be a magnet, as its test with spin gave no usable energy.", "BEEF-vdW": -0.04, "r²SCAN+rVV10": 0.03}, {"member": "Sn", "note": "At 0.6 Å the guest lies 0.9 Å off the site, beside or over the vacancy, rather than in it. The clean slab may be a magnet, as its test with spin gave no usable energy.", "rev-vdW-DF2": 1.66, "RPBE": 1.74, "BEEF-vdW": 1.73, "r²SCAN+rVV10": 1.89}, {"member": "Sb", "note": "At 0.6 Å the guest lies 1.1 Å off the site, beside or over the vacancy, rather than in it. The clean slab may be a magnet, as its test with spin gave no usable energy."}, {"member": "I", "note": "At 0.6 Å the guest lies 1.6 Å off the site, beside or over the vacancy, rather than in it. At 3.5 Å the guest lies 1.1 Å off the site, beside or over the vacancy, rather than in it. The clean slab may be a magnet, as its test with spin gave no usable energy. The state at 3.1 Å isn't the lowest that was found. A structure with one of the film's atoms moved by over 1.5 Å lies 0.09 eV lower, in rev-vdW-DF2 on the structures' mesh, and such structures weren't sought for themselves. The state at 3.5 Å has one of the film's atoms 1.4 Å off its site, so its energy includes that rearrangement.", "rev-vdW-DF2": 3.4, "RPBE": 4.03, "BEEF-vdW": 3.66, "r²SCAN+rVV10": 3.93}, {"member": "Hf", "note": "The clean slab may be a magnet, as its test with spin gave no usable energy. The state at 3.1 Å isn't the lowest that was found. A structure with one of the film's atoms moved by over 1.5 Å lies 0.11 eV lower, in rev-vdW-DF2 on the structures' mesh, and such structures weren't sought for themselves. The state at 3.5 Å isn't the lowest that was found. A structure with one of the film's atoms moved by over 1.5 Å lies 0.69 eV lower, in rev-vdW-DF2 on the structures' mesh, and such structures weren't sought for themselves."}, {"member": "Ta", "note": "The clean slab may be a magnet, as its test with spin gave no usable energy. The state at 3.5 Å isn't the lowest that was found. A structure with one of the film's atoms moved by over 1.5 Å lies 0.41 eV lower, in rev-vdW-DF2 on the structures' mesh, and such structures weren't sought for themselves.", "rev-vdW-DF2": 1.57, "RPBE": 1.59, "BEEF-vdW": 1.67, "r²SCAN+rVV10": 1.8}, {"member": "W", "note": "The clean slab may be a magnet, as its test with spin gave no usable energy. The state at 3.5 Å isn't the lowest that was found. A structure with one of the film's atoms moved by over 1.5 Å lies 0.20 eV lower, in rev-vdW-DF2 on the structures' mesh, and such structures weren't sought for themselves.", "rev-vdW-DF2": 2.66, "RPBE": 2.67, "BEEF-vdW": 2.79, "r²SCAN+rVV10": 2.96}, {"member": "Ir", "note": "The clean slab may be a magnet, as its test with spin gave no usable energy. The state at 3.1 Å has a whole plane of the film shifted sideways by 0.4 Å, so its energy may depend on the slab's size.", "rev-vdW-DF2": 2.75, "RPBE": 2.6, "BEEF-vdW": 2.7, "r²SCAN+rVV10": 2.99}, {"member": "Pt", "note": "The clean slab may be a magnet, as its test with spin gave no usable energy. The state at 3.1 Å has a whole plane of the film shifted sideways by 0.3 Å, so its energy may depend on the slab's size.", "rev-vdW-DF2": 2.1, "RPBE": 1.95, "BEEF-vdW": 2.07, "r²SCAN+rVV10": 2.33}]}, {"quantity": "the energy at the outer site over that at the inner, in eV", "methods_and_checks": ["Plane-wave PAW DFT in VASP 6.6.1, with its usual datasets at 450 eV. rev-vdW-DF2 made the structures, from the proposals of the learned potential PET-MAD. RPBE, BEEF-vdW and r²SCAN+rVV10 are single points on those, with all lengths scaled to each one's own lattice. The face is an ideal one, in a small cell with no other defect, and energies are electronic unless they say otherwise. The outer site is that element's outermost, and the inner one the deepest that was calculated on the same sublattice, each with its depth under the face's outermost atoms. B, C, N, O, P, S, the halogens, Ga, As, In and Sb are counted from their hydrides less H2, H from H2, Mn from its free atom, and the rest from their solids. Our check against measurements, mostly quoted ones, had only lone atoms in pure metals, with no halogen and only two on a lattice site. It added the interstitials' zero-point energies. For the deepest H's energy against the enthalpy of solution in the bulk, in 14 cases (H), rev-vdW-DF2 was off by a mean 0.11 eV (24% of their mean size), and by 21% in the changes between them, which met our mark. The first figure is 42% in RPBE, 52% in BEEF-vdW and 23% in r²SCAN+rVV10. For the face's state against the deepest, beside the enthalpy of segregation, in 15 cases (C, S, Si and H), rev-vdW-DF2 was off by a mean 0.29 eV (23% of their mean size), and by 56% in the changes between them, which missed our mark. The first figure is 25% in RPBE, 25% in BEEF-vdW and 30% in r²SCAN+rVV10. Those on a lattice site were off by 0.70 eV (50%) and 0.75 eV (79%), against measurements that we had marked beforehand as weak."], "members": [{"member": "H", "note": "At 0.6 Å the guest lies 1.5 Å off the site, at the side of the vacancy, whose own cost these energies include. At 3.5 Å the guest lies 1.0 Å off the site, at the side of the vacancy, whose own cost these energies include. The clean slab may be a magnet, as its test with spin gave no usable energy.", "BEEF-vdW": 0.01}, {"member": "B", "note": "The clean slab may be a magnet, as its test with spin gave no usable energy.", "rev-vdW-DF2": 0.29, "RPBE": 0.28, "BEEF-vdW": 0.29, "r²SCAN+rVV10": 0.27}, {"member": "C", "note": "The clean slab may be a magnet, as its test with spin gave no usable energy.", "rev-vdW-DF2": -0.58, "BEEF-vdW": -0.6}, {"member": "O", "note": "The clean slab may be a magnet, as its test with spin gave no usable energy.", "rev-vdW-DF2": -1.74, "RPBE": -1.72, "BEEF-vdW": -1.77, "r²SCAN+rVV10": -1.92}, {"member": "F", "note": "At 0.6 Å the guest lies 1.6 Å off the site, beside or over the vacancy, rather than in it. The clean slab may be a magnet, as its test with spin gave no usable energy.", "rev-vdW-DF2": -2.07, "RPBE": -2.17, "BEEF-vdW": -2.17, "r²SCAN+rVV10": -2.23}, {"member": "Mg", "note": "The clean slab may be a magnet, as its test with spin gave no usable energy.", "rev-vdW-DF2": -0.08, "RPBE": -0.01, "BEEF-vdW": -0.05, "r²SCAN+rVV10": -0.02}, {"member": "Al", "note": "The clean slab may be a magnet, as its test with spin gave no usable energy.", "rev-vdW-DF2": 0.21, "RPBE": 0.22, "BEEF-vdW": 0.21, "r²SCAN+rVV10": 0.29}, {"member": "P", "note": "The clean slab may be a magnet, as its test with spin gave no usable energy.", "rev-vdW-DF2": -0.76, "r²SCAN+rVV10": -0.92}, {"member": "S", "note": "At 0.6 Å the guest lies 0.9 Å off the site, beside or over the vacancy, rather than in it. The clean slab may be a magnet, as its test with spin gave no usable energy.", "rev-vdW-DF2": -2.06, "RPBE": -2.16, "BEEF-vdW": -2.17, "r²SCAN+rVV10": -2.34}, {"member": "Cl", "note": "At 0.6 Å the guest lies 1.3 Å off the site, beside or over the vacancy, rather than in it. The clean slab may be a magnet, as its test with spin gave no usable energy. The state at 3.5 Å isn't the lowest that was found. A structure with one of the film's atoms moved by over 1.5 Å lies 0.04 eV lower, in rev-vdW-DF2 on the structures' mesh, and such structures weren't sought for themselves.", "rev-vdW-DF2": -3.33, "RPBE": -3.44, "BEEF-vdW": -3.51, "r²SCAN+rVV10": -3.74}, {"member": "Sc", "note": "The clean slab may be a magnet, as its test with spin gave no usable energy. The state at 3.1 Å may be a magnet, as its test with spin gave no usable energy. The state at 3.1 Å isn't the lowest that was found. A structure with one of the film's atoms moved by over 1.5 Å lies 0.15 eV lower, in rev-vdW-DF2 on the structures' mesh, and such structures weren't sought for themselves.", "rev-vdW-DF2": -0.17, "RPBE": -0.17, "BEEF-vdW": -0.17, "r²SCAN+rVV10": -0.21}, {"member": "Ti", "note": "The clean slab may be a magnet, as its test with spin gave no usable energy.", "RPBE": 0.24, "r²SCAN+rVV10": 0.31}, {"member": "Ni", "note": "The clean slab may be a magnet, as its test with spin gave no usable energy.", "rev-vdW-DF2": 0.28, "RPBE": 0.26, "BEEF-vdW": 0.22, "r²SCAN+rVV10": 0.37}, {"member": "Cu", "note": "The clean slab may be a magnet, as its test with spin gave no usable energy.", "rev-vdW-DF2": 0.31, "RPBE": 0.28, "BEEF-vdW": 0.22, "r²SCAN+rVV10": 0.41}, {"member": "Ga", "note": "The clean slab may be a magnet, as its test with spin gave no usable energy.", "RPBE": -0.14, "r²SCAN+rVV10": -0.05}, {"member": "Ge", "note": "The clean slab may be a magnet, as its test with spin gave no usable energy.", "rev-vdW-DF2": -0.55, "BEEF-vdW": -0.58, "r²SCAN+rVV10": -0.56}, {"member": "As", "note": "At 0.6 Å the guest lies 0.8 Å off the site, beside or over the vacancy, rather than in it. The clean slab may be a magnet, as its test with spin gave no usable energy. The state at 3.1 Å may be a magnet, as its test with spin gave no usable energy.", "rev-vdW-DF2": -1.27, "RPBE": -1.29, "BEEF-vdW": -1.31, "r²SCAN+rVV10": -1.47}, {"member": "Nb", "note": "The clean slab may be a magnet, as its test with spin gave no usable energy. The state at 3.5 Å isn't the lowest that was found. A structure with one of the film's atoms moved by over 1.5 Å lies 0.47 eV lower, in rev-vdW-DF2 on the structures' mesh, and such structures weren't sought for themselves.", "rev-vdW-DF2": -0.01, "RPBE": -0.02, "BEEF-vdW": -0.07, "r²SCAN+rVV10": -0.02}, {"member": "Mo", "note": "The clean slab may be a magnet, as its test with spin gave no usable energy. The state at 3.5 Å isn't the lowest that was found. A structure with one of the film's atoms moved by over 1.5 Å lies 0.25 eV lower, in rev-vdW-DF2 on the structures' mesh, and such structures weren't sought for themselves.", "rev-vdW-DF2": -0.15, "BEEF-vdW": -0.21}, {"member": "Ru", "note": "The clean slab may be a magnet, as its test with spin gave no usable energy. The state at 3.1 Å has a whole plane of the film shifted sideways by 0.3 Å, so its energy may depend on the slab's size. The state at 3.5 Å isn't the lowest that was found. A structure with one of the film's atoms moved by over 1.5 Å lies 0.29 eV lower, in rev-vdW-DF2 on the structures' mesh, and such structures weren't sought for themselves.", "rev-vdW-DF2": -0.31, "RPBE": -0.32, "BEEF-vdW": -0.37}, {"member": "Rh", "note": "The clean slab may be a magnet, as its test with spin gave no usable energy. The state at 3.1 Å has a whole plane of the film shifted sideways by 0.4 Å, so its energy may depend on the slab's size.", "BEEF-vdW": -0.23}, {"member": "Pd", "note": "The clean slab may be a magnet, as its test with spin gave no usable energy. The state at 3.1 Å has a whole plane of the film shifted sideways by 0.3 Å, so its energy may depend on the slab's size.", "rev-vdW-DF2": 0.0, "RPBE": -0.05, "r²SCAN+rVV10": 0.0}, {"member": "Ag", "note": "The clean slab may be a magnet, as its test with spin gave no usable energy.", "rev-vdW-DF2": -0.33, "BEEF-vdW": -0.55}, {"member": "In", "note": "At 0.6 Å the guest lies 0.9 Å off the site, beside or over the vacancy, rather than in it. The clean slab may be a magnet, as its test with spin gave no usable energy. The state at 0.6 Å may be a magnet, as its test with spin gave no usable energy.", "rev-vdW-DF2": -1.0, "BEEF-vdW": -1.08, "r²SCAN+rVV10": -1.06}, {"member": "Sn", "note": "At 0.6 Å the guest lies 0.9 Å off the site, beside or over the vacancy, rather than in it. The clean slab may be a magnet, as its test with spin gave no usable energy.", "rev-vdW-DF2": -1.31, "RPBE": -1.29, "BEEF-vdW": -1.36, "r²SCAN+rVV10": -1.43}, {"member": "Sb", "note": "At 0.6 Å the guest lies 1.1 Å off the site, beside or over the vacancy, rather than in it. The clean slab may be a magnet, as its test with spin gave no usable energy.", "rev-vdW-DF2": -1.86, "RPBE": -1.84, "BEEF-vdW": -1.88, "r²SCAN+rVV10": -2.11}, {"member": "I", "note": "At 0.6 Å the guest lies 1.6 Å off the site, beside or over the vacancy, rather than in it. At 3.5 Å the guest lies 1.1 Å off the site, beside or over the vacancy, rather than in it. The clean slab may be a magnet, as its test with spin gave no usable energy. The state at 3.1 Å isn't the lowest that was found. A structure with one of the film's atoms moved by over 1.5 Å lies 0.09 eV lower, in rev-vdW-DF2 on the structures' mesh, and such structures weren't sought for themselves. The state at 3.5 Å has one of the film's atoms 1.4 Å off its site, so its energy includes that rearrangement.", "rev-vdW-DF2": -3.76, "RPBE": -3.82, "BEEF-vdW": -3.88, "r²SCAN+rVV10": -4.32}, {"member": "Hf", "note": "The clean slab may be a magnet, as its test with spin gave no usable energy. The state at 3.1 Å isn't the lowest that was found. A structure with one of the film's atoms moved by over 1.5 Å lies 0.11 eV lower, in rev-vdW-DF2 on the structures' mesh, and such structures weren't sought for themselves. The state at 3.5 Å isn't the lowest that was found. A structure with one of the film's atoms moved by over 1.5 Å lies 0.69 eV lower, in rev-vdW-DF2 on the structures' mesh, and such structures weren't sought for themselves.", "rev-vdW-DF2": 0.0, "RPBE": 0.01, "BEEF-vdW": 0.0, "r²SCAN+rVV10": -0.03}, {"member": "Ta", "note": "The clean slab may be a magnet, as its test with spin gave no usable energy. The state at 3.5 Å isn't the lowest that was found. A structure with one of the film's atoms moved by over 1.5 Å lies 0.41 eV lower, in rev-vdW-DF2 on the structures' mesh, and such structures weren't sought for themselves.", "rev-vdW-DF2": 0.08, "RPBE": 0.05, "BEEF-vdW": 0.02, "r²SCAN+rVV10": 0.07}, {"member": "W", "note": "The clean slab may be a magnet, as its test with spin gave no usable energy. The state at 3.5 Å isn't the lowest that was found. A structure with one of the film's atoms moved by over 1.5 Å lies 0.20 eV lower, in rev-vdW-DF2 on the structures' mesh, and such structures weren't sought for themselves.", "rev-vdW-DF2": -0.07, "RPBE": -0.09, "BEEF-vdW": -0.14, "r²SCAN+rVV10": -0.09}, {"member": "Ir", "note": "The clean slab may be a magnet, as its test with spin gave no usable energy. The state at 3.1 Å has a whole plane of the film shifted sideways by 0.4 Å, so its energy may depend on the slab's size.", "RPBE": -0.38, "BEEF-vdW": -0.42}, {"member": "Pt", "note": "The clean slab may be a magnet, as its test with spin gave no usable energy. The state at 3.1 Å has a whole plane of the film shifted sideways by 0.3 Å, so its energy may depend on the slab's size.", "rev-vdW-DF2": -0.15, "BEEF-vdW": -0.24}]}]}